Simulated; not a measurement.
{"formula": "AgFeGe2O6", "space_group": "C2/c", "property": "band gap", "method": {"name": "HSE06, without phonons or spin–orbit coupling", "program": "dft", "known_error": "In our tests on 44 magnetic insulators of 3d metals, HSE06 missed the measured gap, mostly an edge of absorption, by 0.7 eV on average, and was usually too wide."}, "notes": ["Whether the gap is direct is judged in the zone of the magnetic cell, which is twice as large as the crystal's primitive cell and folds its bands.", "Excitations within a partly filled d shell can absorb light far below this gap.", "The remaining notes are on the crystal's structure and ground state.", "r²SCAN+U can choose the wrong magnetic order, or give one to a crystal that really has none."], "structure": {"cell": {"a": 10.088, "b": 9.043, "c": 5.552, "beta": 107.34}, "sites": [["Ag", "4e", 0, 0.2027, 0.25], ["Fe", "4e", 0, 0.5998, 0.25], ["Ge", "8f", 0.214, 0.0931, 0.7789], ["O", "8f", 0.1047, 0.426, 0.1277], ["O", "8f", 0.1412, -0.0003, 0.9874], ["O", "8f", 0.1482, 0.2703, 0.7232]], "relaxed_in": "r²SCAN+U (U = 2.5 eV on Fe)", "starting_structure": "a calculated one from the Open Quantum Materials Database"}, "values": {"band_gap_eV": 3.49, "gap_type": "indirect, but nearly direct", "least_direct_gap_eV": 3.52, "sizes_of_the_largest_moments_within_atomic_spheres_μB": {"Fe": 4.02, "O": 0.11}}, "ground_state": {"method": "r²SCAN+U", "program": "dft", "energy_above_hull_meV_per_atom": 28, "band_gap_eV": 2.19, "magnetic_order": "antiferromagnetic"}, "run_times": {"this_property": ["HSE06 single point with band energies (40 atoms, 16 k-points, bands at 4 k-points, spin-polarised): 86 s on 32 vCPUs (AMD EPYC)."]}}